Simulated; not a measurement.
{"formula": "CaWO4·2H2O", "space_group": "C2/c", "property": "effective masses", "method": {"name": "r²SCAN+rVV10 without spin–orbit coupling or phonons, as the bare bands' conductivity masses, averaged over each edge's carriers at 300 K", "program": "The DFT code and BoltzTraP2 26.3.1", "known_error": "We have no test on bands as narrow as its holes', whose masses depend strongly on the functional, and whose real carriers often hop as small polarons, while in our tests the electrons' masses of 12 semiconductors were 8% off HSE06's."}, "notes": ["A carrier's mass is the harmonic mean over directions.", "The distance to the next band is the least at one k-point, among the states within 0.1 eV of the edge.", "The remaining notes are on the crystal's structure and ground state.", "In a wide-gap oxide of Ti, V, Nb, Ta, Mo or W, the gap in r²SCAN+rVV10 is typically 0 to 15% below the measured edge of absorption, by our tests."], "values": {"electron_mass_mₑ": 3.0, "electron_masses_by_direction_mₑ": {"at 16° from a": 2.0, "along b": 3.3, "at 16° from the normal to the ab plane": 4.9}, "electron_mass_within_layers_mₑ": 2.8, "electron_density_of_states_mass_mₑ": 2.8, "effective_density_of_conduction_states_at_300_K_per_cm3": 1.2e+20, "conduction_bottom_at": "Γ", "distance_to_the_next_conduction_band_eV": 0.14, "hole_mass_mₑ": 12, "hole_masses_by_direction_mₑ": {"at 8° from the normal to the bc plane": 5.5, "at 8° from c": 21, "along b": 40}, "hole_mass_within_layers_mₑ": 8.7, "hole_density_of_states_mass_mₑ": 13, "effective_density_of_valence_states_at_300_K_per_cm3": 1.2e+21, "valence_top_at": "Γ", "distance_to_the_next_valence_band_eV": 0.0}, "structure": {"cell": {"a": 6.917, "b": 15.512, "c": 6.103, "beta": 121.79}, "sites": [["Ca", "4e", 0, 0.1811, 0.25], ["W", "4e", 0, 0.6651, 0.25], ["O", "8f", 0.1192, 0.2686, 0.6104], ["O", "8f", 0.2086, 0.0715, 0.5366], ["O", "8f", 0.2746, 0.1007, 0.0164], ["H", "8f", 0.221, 0.0091, 0.5222], ["H", "8f", 0.2364, 0.0812, 0.7095]], "relaxed_in": "r²SCAN+rVV10", "starting_structure": "a calculated one from the Open Quantum Materials Database"}, "ground_state": {"method": "r²SCAN+rVV10", "program": "dft", "energy_above_hull_meV_per_atom": 56, "magnetic_order": "none"}, "run_times": {"this_property": ["r²SCAN+rVV10 single point with band energies, 5 runs (24 atoms, 40 k-points): from 8 s (bands at 10 k-points) to 44 s (bands at 320 k-points) on 16 vCPUs (Intel Xeon), summing to 2.4 min.", "BoltzTraP2, band interpolation and Boltzmann transport (24 atoms, 14 bands, 329 irreducible k-points): 8 s on 4 vCPUs (Intel Xeon).", "Together these used 38 vCPU-minutes."]}}